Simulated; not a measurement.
{"formula": "RbGdTe4", "space_group": "P4/nbm", "property": "a calculation that gave no result", "of": {"calculation": "the electrons' response", "settings": {"functional": "hse06"}}, "method": {"name": "the electrons' response in HSE06, for the crystal as relaxed in r²SCAN+rVV10", "program": "dft"}, "notes": ["The remaining notes are on the crystal's structure and ground state.", "r²SCAN+rVV10 can choose the wrong magnetic order, or give one to a crystal that really has none."], "caution": "The crystal's structure or ground state is in some doubt; see the notes after the results.", "structure": {"origin_choice": 2, "cell": {"a": 6.871, "c": 8.988}, "sites": [["Rb", "2a", 0.25, 0.25, 0], ["Gd", "2b", 0.25, 0.25, 0.5], ["Te", "8m", 0.1061, 0.8939, 0.2949]], "relaxed_in": "r²SCAN+rVV10", "starting_structure": "a measured one from the Crystallography Open Database"}, "ground_state": {"method": "r²SCAN+rVV10", "program": "dft", "energy_above_hull_meV_per_atom": 0, "magnetic_order": "antiferromagnetic"}, "notes_on_the_results": {"notes": ["It was stopped before it finished.", "The remaining notes are on the crystal's structure and ground state.", "In r²SCAN+rVV10, a gap as narrow as this crystal's is often half the real one, or less."]}, "run_times": {"this_calculation": ["HSE06 single point (24 atoms, 16 k-points, spin-polarised): 5.3 min on 16 vCPUs (AMD EPYC).", "HSE06 DFPT permittivity and Born charges with their ground state, unfinished (24 atoms, 16 k-points, spin-polarised): 10 h on 32 vCPUs (AMD EPYC).", "Together these used 321 vCPU-hours."]}}